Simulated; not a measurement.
{"step": "O–H → H on another O, sought towards the channel's middle, in a cell of charge +1", "site": "one of the stack's own O atoms", "place": "0.4 Å into the amorphous Al₂O₃ from interface 2, amorphous In₃GaZn₂O₈ over amorphous Al₂O₃", "stack": "amorphous Al₂O₃ on amorphous In₃GaZn₂O₈", "series": ["a proton's hop in amorphous Al₂O₃, towards the channel's middle, in a stack of amorphous Al₂O₃ on amorphous In₃GaZn₂O₈, by its depth at interface 2, amorphous In₃GaZn₂O₈ over amorphous Al₂O₃"], "model": "The clean cell has 270 atoms and is 11.0 × 11.0 Å in the plane. It repeats 15 Å of amorphous In₃GaZn₂O₈ and 12 Å of amorphous Al₂O₃, with no vacuum. The periodic stack has 15 Å of amorphous In₃GaZn₂O₈ and 12 Å of amorphous Al₂O₃, with two abrupt interfaces and no hydrogen. Both glasses were melted and quenched together, with walls to keep their cations from mixing, on the learned potential NEP89, and then annealed on the learned potential PET-MAD, while a restraint kept the layers from polarising along the normal. This one was chosen from 8 that r²SCAN relaxed, by their energies, gaps, built-in fields and odd coordinations. It was quenched as InGaZnO₄, and In then replaced half of the Ga, evenly in depth and on the sites with more neighbours. r²SCAN aged it by keeping whichever of 882 local disturbances lowered it, and relaxed its atoms and its period at a fixed area. The glass rearranged on that replacement, with atoms moving by up to 2.1 Å, so a site may have other neighbours than in the InGaZnO₄ stack. It is one model of many possible local structures.", "method": "Plane-wave PAW DFT in our DFT code, with waves that fade out about a cutoff of 510 eV and end at 561, the one k-point (¼, ¼, ¼) and 0.01 eV of Gaussian smearing. A model of springs sketched routes for this step, with its possible partners and the sides from which they meet. A learned potential followed those, and proposed 3 routes. The meta-GGA r²SCAN took a single point at each one's top, and relaxed the ends of each, with all atoms free in a fixed lattice. It ran a climbing-image nudged elastic band of five inner images on 2 of them, and the one with about the lowest top is given, with a preference for the named bonds and for low ends. The screened hybrid HSE06 then relaxed that route's ends and band again. The values in the double range-separated hybrid HISS are single points on HSE06's structures. A charge's periodic images are removed by this study's own solution of Komsa and Pasquarello's model for layered dielectrics. A band edge is the bulk's in the same functional, lined up by the potential in its layer. Every functional's start, top and end were solved with a search for lower electronic states. This is one step at one site of one model, and another mechanism can be lower. The energies have no vibrations, tunnelling or temperature.", "known_errors": "Against 10 measured activation energies of H₂'s reaction with dangling bonds and of the H's loss, with zero-point terms, HSE06 was 0.35 eV off on average (16% of their size). That missed our marks, but beat predicting no change between like cases. The others' mean misses were: HISS 0.36 eV (17%), r²SCAN 0.39 eV (18%). At the Si and Ge of a channel, its barriers counted from H₂ in the gas were on average 0.33 eV too low (21%), and its energies to free an H atom 0.48 eV too high (18%). Some of the measured barriers count from H₂ dissolved in the oxide, which could move that first error by 0.1 eV (6%) either way. Those are all in Si, SiGe, SiC or SiO₂, and no other material's, passivant's or step's energy was checked. In 162 cases drawn at random, a wider search from another seed found a top over 0.1 eV lower in r²SCAN for 11, by up to 1.05 eV (65% of its barrier). In 124 cases, VASP's r²SCAN barrier on the same structures differed by 0.01 eV on average (0.9%).", "notes": ["The two paths differ in whether O89–Al143 changes, so some of the functionals' spread may come from that."], "conventions": "The reaction energy is the end's less the start's. Each is this route's own local minimum, with the reactants or the products side by side, and their lowest form can lie well under it. Atoms keep their numbers in the clean stack, but for added ones and the site's own H, which follow those, and z runs across the layers. Each near atom is given in one periodic image, so a bond may cross the cell's edge. An IAO charge is an atom's charge in our DFT code's intrinsic atomic orbitals. This thin cell's gap is wider than the bulk's, so it can hold a carrier on atoms that it would leave in a thick layer.", "bonds_in_HSE06": {"broken": ["Ga15–O203", "Zn46–O128", "Zn55–O209", "O89–Al143", "O136–H271"], "formed": ["Zn49–O80", "Zn55–O136", "O116–H271"]}, "barrier_eV": {"HSE06": 0.59, "HISS": 0.76, "r²SCAN": 0.51}, "reverse_barrier_eV": {"HSE06": 1.11, "HISS": 1.32, "r²SCAN": 1.09}, "reaction_energy_eV": {"HSE06": -0.52, "HISS": -0.55, "r²SCAN": -0.59}, "agreement_of_the_functionals": {"spread_of_the_barrier": "0.25 eV, or 42% of HSE06's barrier", "all_give_the_reaction_energy_one_sign": true}, "paths": {"HSE06": {"distance_along_it_angstrom": [0.0, 0.93, 1.91, 2.77, 3.68, 4.44, 5.36], "uncorrected_energy_eV": [0.0, 0.23, 0.58, -0.19, -0.43, -0.5, -0.53], "lengths_angstrom": {"Ga15–O203": [2.23, 2.38, 2.43, 2.42, 2.5, 2.65, 2.78], "Zn46–O128": [2.26, 2.21, 2.25, 2.31, 2.35, 2.41, 2.71], "Zn49–O80": [2.59, 2.41, 2.32, 2.3, 2.32, 2.32, 2.17], "Zn55–O136": [2.48, 2.42, 2.18, 2.01, 1.96, 1.95, 1.88], "Zn55–O209": [2.04, 2.05, 2.16, 2.23, 2.22, 2.27, 3.0], "O89–Al143": [2.06, 2.04, 2.14, 2.45, 2.7, 2.72, 2.46], "O116–H271": [2.68, 2.2, 1.33, 0.97, 0.97, 0.98, 0.98], "O136–H271": [0.98, 0.97, 1.18, 2.01, 2.59, 2.77, 2.99]}}, "r²SCAN": {"distance_along_it_angstrom": [0.0, 0.82, 1.79, 2.76, 3.7, 4.6, 5.49], "uncorrected_energy_eV": [0.0, 0.2, 0.5, -0.28, -0.48, -0.55, -0.59], "lengths_angstrom": {"Ga15–O203": [2.23, 2.27, 2.31, 2.31, 2.46, 2.6, 2.75], "Zn46–O128": [2.26, 2.21, 2.23, 2.29, 2.38, 2.46, 2.75], "Zn49–O80": [2.47, 2.36, 2.27, 2.26, 2.27, 2.23, 2.14], "Zn55–O136": [2.47, 2.42, 2.18, 2.0, 1.95, 1.93, 1.87], "Zn55–O209": [2.05, 2.05, 2.16, 2.24, 2.28, 2.43, 3.1], "O116–H271": [2.62, 2.19, 1.34, 0.97, 0.98, 0.98, 0.99], "O136–H271": [0.99, 0.98, 1.18, 2.11, 2.63, 2.79, 2.99]}}}, "hydrogen's_vibrations_in_r²SCAN": {"moving_atoms_with_all_others_held": ["H271"], "harmonic_modes_per_cm": {"start": [835, 1144, 3194], "top": ["852i", 1184, 1463], "end": [876, 1064, 3200]}, "zero_point_energy_to_add_eV": {"barrier": {"H": -0.157, "D": -0.111}, "reverse_barrier": {"H": -0.154, "D": -0.109}, "reaction_energy": {"H": -0.002, "D": -0.001}}}, "rates": {"about": "Estimates as (kT/h) exp(−barrier/kT), with any zero-point term above, and with no entropy or tunnelling. They are for atoms that already lie as at that end, so the supply of a reactant isn't in them. A barrier under 0.15 eV has none, nor has a path with no top between its ends, or an end that is held or that lies over a dip. The isotope ratio is from the harmonic partition functions of the modes above. An error of 0.1 eV is a factor of 18 at 125 °C, and of 6 at 400 °C.", "forward at 125 °C": {"log10_per_second": {"HSE06": 7.4, "HISS": 5.3, "r²SCAN": 8.5}, "spread_in_decades": 3.2, "rate_over_that_with_D_for_every_moving_H": 4.0}, "forward at 400 °C": {"log10_per_second": {"HSE06": 9.9, "HISS": 8.6, "r²SCAN": 10.5}, "spread_in_decades": 1.9, "rate_over_that_with_D_for_every_moving_H": 2.4}, "reverse at 125 °C": {"log10_per_second": {"HSE06": 0.8, "HISS": -1.8, "r²SCAN": 1.1}, "spread_in_decades": 2.9, "rate_over_that_with_D_for_every_moving_H": 4.0}, "reverse at 400 °C": {"log10_per_second": {"HSE06": 6.0, "HISS": 4.4, "r²SCAN": 6.1}, "spread_in_decades": 1.7, "rate_over_that_with_D_for_every_moving_H": 2.4}}, "electrons_in_HSE06": {"gap of amorphous In₃GaZn₂O₈, eV": 2.26, "start": {"iao_charges": {"H271": 0.37, "O116": -0.83, "O136": -0.81}}, "top": {"iao_charges": {"H271": 0.36, "O116": -0.8, "O136": -0.89}}, "end": {"iao_charges": {"H271": 0.36, "O116": -0.73, "O136": -1.02}}}, "ends_in_HSE06": {"start": [{"atom": "H271", "bonds_angstrom": {"O136": 0.982}}, {"atom": "O116", "bonds_angstrom": {"Ga16": 1.852, "In27": 2.109, "In19": 2.166}, "bond_angles_degrees": [100.3, 122.8, 125.4]}, {"atom": "O136", "bonds_angstrom": {"H271": 0.982, "Al185": 1.827, "Al143": 1.944}, "bond_angles_degrees": [100.7, 109.7, 114.4]}], "end": [{"atom": "H271", "bonds_angstrom": {"O116": 0.98}}, {"atom": "O116", "bonds_angstrom": {"H271": 0.98, "Ga16": 1.972, "In27": 2.291, "In19": 2.43}, "bond_angles_degrees": [90.1, 94.7, 105.5, 117.4, 125.0, 126.8]}, {"atom": "O136", "bonds_angstrom": {"Al185": 1.766, "Al143": 1.832, "Zn55": 1.882}, "bond_angles_degrees": [103.2, 113.2, 138.0]}]}, "near_atoms_in_HSE06_angstrom": {"start": {"H271": [-0.09, -0.21, -0.97], "O136": [0.87, -0.4, -1.06], "O116": [-0.87, 0.79, 1.39], "Zn55": [-0.71, -2.25, -0.58], "Al143": [1.58, 1.4, -1.24], "O120": [-1.67, -0.76, -1.3], "In19": [1.18, 0.69, 2.08], "O118": [-0.14, 2.09, -1.53], "In27": [-1.56, 2.31, 0.1], "O96": [1.89, 1.9, 0.54], "Al185": [1.32, -1.39, -2.53], "Ga16": [-1.76, 0.16, 2.88], "Al173": [-1.51, -0.44, -3.01], "O92": [3.26, 0.46, -1.2], "O86": [1.43, 1.08, -3.16], "Zn46": [3.45, -0.93, 0.57], "O208": [1.13, -3.05, -1.84], "O126": [-0.53, -1.04, 3.64], "O108": [-0.14, -1.37, -3.55], "O198": [-3.23, 2.52, 1.69], "O88": [-3.3, -0.62, 2.09], "O252": [-3.67, 0.87, -0.92], "Zn49": [-2.83, -2.48, 1.42], "O238": [0.64, 2.08, 3.54], "O89": [2.4, 3.29, -1.26], "Zn51": [-4.15, 0.88, 1.05], "O209": [-1.3, -4.02, -1.4], "O249": [2.94, -1.22, -3.23], "O128": [4.92, 0.73, 1.02], "O80": [-2.82, -4.86, 0.4], "Ga15": [-4.9, -1.41, 3.15], "O203": [4.83, -2.13, 4.82]}, "top, those over 0.1 Å from the start": {"H271": [0.0, 0.0, 0.0], "O136": [0.74, -0.35, -0.85], "O116": [-0.64, 0.56, 1.02], "Zn55": [-0.58, -2.06, -0.57], "Al143": [1.51, 1.39, -1.15], "O120": [-1.86, -0.85, -1.3], "Al185": [1.27, -1.15, -2.44], "Ga16": [-1.78, 0.32, 2.71], "O86": [1.34, 0.88, -3.09], "O208": [1.18, -2.92, -1.83], "O126": [-0.46, -0.88, 3.52], "O198": [-2.78, 1.98, 1.85], "O88": [-3.24, -0.71, 2.03], "Zn49": [-2.76, -2.57, 1.38], "O209": [-1.27, -3.92, -1.42], "O80": [-2.76, -4.68, 0.42], "Ga15": [-4.79, -1.41, 3.07]}, "end, those over 0.1 Å from the start": {"H271": [-1.35, 0.14, 0.55], "O136": [1.03, -0.63, -1.08], "O116": [-0.99, 0.74, 1.23], "Zn55": [-0.28, -1.67, -0.2], "Al143": [1.51, 1.13, -1.21], "O120": [-1.73, -0.72, -1.14], "In19": [1.28, 0.68, 2.09], "In27": [-1.58, 2.55, -0.05], "O96": [1.83, 1.8, 0.48], "Al185": [1.35, -1.55, -2.55], "Al173": [-1.44, -0.45, -2.85], "O92": [3.33, 0.4, -1.15], "Zn46": [3.23, -1.06, 0.39], "O208": [1.21, -3.21, -1.95], "O198": [-3.1, 2.67, 1.63], "O88": [-3.26, -0.54, 1.96], "O252": [-3.64, 0.99, -0.95], "Zn49": [-2.8, -2.66, 1.36], "O238": [0.57, 2.02, 3.44], "O89": [2.52, 3.37, -1.15], "Zn51": [-4.1, 1.11, 1.0], "O209": [-1.3, -4.22, -1.39], "O128": [5.02, 0.87, 1.07], "O80": [-2.8, -4.66, 0.55], "Ga15": [-4.82, -1.26, 2.86], "O203": [4.65, -2.18, 4.99]}}, "other_routes_in_r²SCAN": ["Its start relaxed to the end's bonds, or most of the way.", "Its top lies 0.37 eV under the given one's, and in it O65–H271 also breaks and O136–H271 doesn't change as named."], "run_times": ["r²SCAN relaxation in our DFT code (270 atoms): 64 s on 16 vCPUs (AMD EPYC).", "r²SCAN single point with a search for lower states in our DFT code, 4 runs (270 to 271 atoms): 129 to 204 s each on 16 vCPUs (AMD EPYC).", "sketches of the reaction's routes from a model of springs: 3 s on 2 vCPUs (AMD EPYC).", "searches for saddles and their ends with a learned potential, and not DFT (271 atoms): 35 s on one shared H100.", "r²SCAN single point in our DFT code, 3 runs (271 atoms): 55 to 63 s each on 16 vCPUs (AMD EPYC).", "r²SCAN relaxation of a reaction's end in our DFT code, 6 runs (271 atoms): 123 to 241 s each on 16 vCPUs (AMD EPYC).", "r²SCAN elastic band in our DFT code, 2 runs (271 atoms): 945 to 1,374 s each on 16 vCPUs (AMD EPYC, Intel Xeon).", "HSE06 relaxation in our DFT code (270 atoms): 32 s on one H200.", "HSE06 single point with a search for lower states in our DFT code (270 atoms): 598 s on 32 vCPUs (AMD EPYC).", "HSE06 relaxation of a reaction's end in our DFT code, 2 runs (271 atoms): 20 to 22 s each on one H100.", "HSE06 elastic band in our DFT code (271 atoms): 95 s on one H200.", "HSE06 single point with a search for lower states in our DFT code (271 atoms): 42 s on one H200.", "HSE06 single point with a search for lower states in our DFT code, 2 runs (271 atoms): 38 to 41 s each on one H100.", "HISS single point with a search for lower states in our DFT code, 2 runs (271 atoms): 56 to 58 s each on one H100.", "HISS single point with a search for lower states in our DFT code (270 atoms): 909 s on 32 vCPUs (Intel Xeon).", "HISS single point with a search for lower states in our DFT code (271 atoms): 62 s on one H200.", "r²SCAN displacements of hydrogen in our DFT code, 3 runs (271 atoms): 195 to 202 s each on 16 vCPUs (AMD EPYC)."]}